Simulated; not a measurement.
{"formula": "Ti3N2", "space_group": "R-3m", "property": "electric field gradients and quadrupole couplings", "method": {"name": "r²SCAN", "program": "dft", "known_error": "In our tests on 74 crystals, 83 quadrupole couplings of various elements lay typically 10% from the measured ones, and within 25% four times in five, though small ones can be far off."}, "notes": ["The gradients are for atoms at rest. Vzz is the tensor's principal value of largest size. A coupling is the size of eQVzz/h, for the isotope's tabulated quadrupole moment Q (Stone, IAEA, INDC(NDS)-0833, 2021). A site's number counts its element's sites in the structure's order."], "caution": "Some of these results are doubtful; see the notes after them.", "structure": {"cell": {"a": 2.997, "c": 21.503}, "sites": [["Ti", "3a", 0, 0, 0], ["Ti", "6c", 0, 0, 0.2221], ["N", "6c", 0, 0, 0.391]], "relaxed_in": "r²SCAN", "starting_structure": "a guess, made by putting other elements into another crystal's structure, and relaxing or resizing it with learned potentials"}, "values": {"sites": {"Ti1": {"Vzz_1e21_V_per_m2": -0.86, "asymmetry": 0.0, "isotope": "49Ti", "quadrupole_coupling_size_MHz": 5.12, "highest_NQR_line_MHz": 1.1}, "Ti2": {"Vzz_1e21_V_per_m2": -0.85, "asymmetry": 0.0, "isotope": "49Ti", "quadrupole_coupling_size_MHz": 5.1, "highest_NQR_line_MHz": 1.09}, "N": {"Vzz_1e21_V_per_m2": 0.01}}}, "ground_state": {"method": "r²SCAN", "program": "dft", "energy_above_hull_meV_per_atom": 10, "magnetic_order": "none"}, "notes_on_the_results": {"notes": ["By Löwdin's projections, N's p orbital along the axis of Vzz holds 1.43 electrons, and the two across it 1.43 each on average. These counts move charge from anions to cations, so they compare only between sites with like neighbours, and to about 0.03 electron. In our tests an imbalance of under 0.2 electron followed the gradient poorly.", "At Ti1 and Ti2, a coarser mesh of k-points may change the gradient by up to a quarter, or by 0.04 × 10²¹ V/m² where it is small.", "At N the asymmetry comes out as 0.00, with Vzz along c, and 14N's coupling and highest NQR line as 0.0031 and 0.0024 MHz. Only Vzz is given as a value, and it shows only that the gradient is near zero, since in a metal so small a one may be mostly the k-mesh's noise."]}, "run_times": {"this_property": ["r²SCAN single point with electric field gradients (5 atoms, 7,744 k-points): 8 s on 16 vCPUs (AMD EPYC).", "r²SCAN single point with electric field gradients (5 atoms, 3,888 k-points): 10 s on 4 vCPUs (AMD EPYC).", "r²SCAN single point (5 atoms, 2,000 k-points): 9 s on 4 vCPUs (AMD EPYC).", "Together these used 3.4 vCPU-minutes."]}}